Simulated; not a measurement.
{"formula": "MgMnGa2O6", "space_group": "R3", "property": "surface energy and band edges", "of": {"face": "(1 0 -1 4)", "terminations": ["O, with 2 O at 0.74 Å beneath it as cut", "O, with O at 0.71 Å, O at 0.79 Å and Ga at 1.03 Å beneath it as cut"]}, "method": {"name": "r²SCAN+U (U = 1.7 eV on Mn) on a slab", "program": "dft"}, "notes": ["The cut parts a slightly buckled plane of atoms, and a face that ends in the whole plane can have very different values.", "The cut breaks 11.0 Ga–O (1.92 to 2.10 Å), 8.3 Mg–O (2.00 to 2.15 Å) and 2.8 Mn–O (1.91 Å) bonds per nm², for the two new faces together.", "The slab's two sides differ, so its energy and stress are their means, and any pair of numbers is in the order of the terminations.", "With a U, the d or f electrons at a face may have several states, and no other was sought.", "The slab is bare and stoichiometric. A learned potential (PET-OMat) chose its cut.", "The remaining notes are on the crystal's structure and ground state.", "In our tests on oxides, the gap in r²SCAN with a U missed measured ones by 0.5 eV on average, and was about as often too wide as too narrow.", "r²SCAN+U can choose the wrong magnetic order, or give one to a crystal that really has none."], "caution": "Some of these results are doubtful; see the notes after them.", "structure": {"cell": {"a": 4.978, "c": 13.484}, "sites": [["Mg", "3a", 0, 0, 0], ["Mn", "3a", 0, 0, 0.4882], ["Ga", "3a", 0, 0, 0.2841], ["Ga", "3a", 0, 0, 0.7919], ["O", "9b", 0.0125, 0.7137, 0.3967], ["O", "9b", 0.0241, 0.3459, 0.5581]], "relaxed_in": "r²SCAN+U (U = 1.7 eV on Mn)", "starting_structure": "a calculated one from the Alexandria database", "slab": {"atoms": 120, "thickness_A": 15.9, "surface_cell": {"a": 8.83, "b": 8.83, "gamma": 68.6}}}, "values": {"mean_surface_energy_J_per_m2": null, "ionisation_energy_eV": null, "electron_affinity_eV": null}, "ground_state": {"method": "r²SCAN+U", "program": "dft", "energy_above_hull_meV_per_atom": 26, "magnetic_order": "antiferromagnetic"}, "notes_on_the_results": {"notes": ["As cut, the slab has an electric field inside, from a polar cut or from charge that passes between its sides, and it wasn't relaxed. Another termination of this face needn't have one. Such a field tilts a slab's levels, and makes its energy depend on its thickness. So its figures are unreliable, and none is given as a value."], "on_the_method": {"known_error": "None applies, since it gives no value."}}, "run_times": {"this_property": ["The learned potential PET-OMat, first guess at the structure, which DFT may not use (20 atoms): 10 s on 4 vCPUs (AMD EPYC).", "The learned potential PET-OMat, screening and relaxations of candidate slabs, 8 runs: from 14 s (at most 96 atoms) to 4.4 min (at most 200 atoms, 6 faces) on 16 vCPUs, summing to 16 min.", "r²SCAN+U single point, 31 runs (spin-polarised): from 11 s (20 atoms, 90 k-points) to 43 min (100 atoms, 77 k-points, cell with vacuum) on 16 vCPUs, summing to 2.9 h.", "r²SCAN+U relaxation in a fixed cell, 6 runs (spin-polarised, cell with vacuum): from 64 s (60 atoms, 8 k-points, 6 steps) to 15 min (160 atoms, 9 k-points, 7 steps) on 16 vCPUs, summing to 24 min.", "r²SCAN+U single point with band energies, 4 runs (spin-polarised): from 18 s (20 atoms, 48 k-points, bands at 1 k-point) to 12 min (100 atoms, 24 k-points, bands at 29 k-points, cell with vacuum) on 16 vCPUs (Intel Xeon), summing to 30 min.", "HSE06 single point with band energies (20 atoms, 48 k-points, bands at 7 k-points, spin-polarised): 1.9 min on 16 vCPUs (Intel Xeon).", "HSE06 single point, 3 runs (spin-polarised, cell with vacuum): from 4.5 min (60 atoms, 6 k-points) to 11 min (100 atoms, 4 k-points) on 16 vCPUs, summing to 20 min.", "Together these used 71 vCPU-hours.", "These runs were for 6 cuts of its faces together."]}}